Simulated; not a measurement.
{"material": "amorphous SiO₂/largely crystalline HfO₂ with an oxide layer of 50% Mo and 50% Yb", "family": "dipole layers between amorphous silica and largely crystalline hafnia", "design": {"dopant": "Yb", "codopant": "Mo", "share": 50}, "added_cations_1e14_per_cm2": {"Mo": 3.63, "Yb": 3.63}, "method": "Learned potentials made this structure. NEP89 quenched the two films, and PET-MAD relaxed them, and then, with every mass set to 25 u, melted the middle of the stack at 5000 K, held it at 3200 K for 4.5 ps, cooled it to 1400 K in 9 ps and then to 100 K, and relaxed it. r²SCAN in VASP at 420 eV (PAW, Γ point, dipole correction) then relaxed it for up to 12 steps, towards 0.12 eV/Å. Atoms tagged 0 stayed where the potentials put them, and those tagged 2 moved as one body. A threshold shift is the vacuum step of a blank, which is the same stack with a layer of HfO₂, less this stack's. The learned potential is poor for open 4f shells, so it melted Lu in place of Yb, and only the DFT relaxation tells the two apart. There Yb is trivalent, with its 4f electrons held in the core, so their levels are left out of the gap. Our DFT code has no PAW file of Eu, Gd or Yb with 4f in the core, so VASP calculated these cells. The undoped ones are our DFT code's.", "check_against_measurements": "This method missed its check: for six elements, differences between mean shifts were 0.32 V off, where 0.25 was allowed and predicting no change gives 0.44. That supports a large change's direction, and not its size. The other quantities are unchecked. No measured shift was compared for Mo. No measured shift was compared for Yb.", "limits": "There is no silicon channel, gate metal or fixed charge, and the layer was put at the interface by hand. The potentials have no explicit long-range electrostatics. PET-MAD's energies favour large dipoles more than r²SCAN's do, so it probably exaggerates differences between layers. The slab's free faces can set its gap. The melt's height is fixed by an assumed volume for each oxide, which the added thickness mostly repeats.", "note": "This is one small glass. Its step scatters from glass to glass by 0.6 to 1.2 V, depending on the layer, so only the mean of many is a prediction. A state's shares are of its weight inside VASP's PAW spheres, and another division would give other shares.", "zero_of_the_shifts": "The blank only adds HfO₂ to HfO₂, which should shift nothing, yet its vacuum step lies 0.26 ± 0.05 V from that of the stack with no layer, for an unknown cause. So the zero of these shifts is unsure by about that much, and those from the blank were mostly more negative than the measured ones. This layer's mean shift is negative from the blank and positive from the stack with no layer, so the calculation doesn't show which way it moves a threshold.", "threshold_shift_of_all_cells_V": {"mean": -0.118, "standard_error": 0.078, "cells": 128, "mean_from_the_stack_with_no_layer": 0.147}, "r2SCAN": {"vacuum_step_hafnia_less_silica_eV": -2.055, "slab_gap_eV": 1.292, "highest_filled_state_shares": {"Si": 0.01, "O": 0.98, "Hf": 0.0, "Yb": 0.02, "Mo": 0.0}, "lowest_empty_state_shares": {"Si": 0.0, "O": 0.24, "Hf": 0.04, "Yb": 0.0, "Mo": 0.72}, "threshold_shift_V": 1.434, "largest_force_left_eV_per_angstrom": 0.167, "dopants": {"Mo": {"effective_coordination_number": 4.24, "oxygen_bond_angstrom": 1.815, "share_of_its_oxygens_on_Si": 0.05, "share_of_its_oxygens_on_Hf": 0.63}, "Yb": {"effective_coordination_number": 4.47, "oxygen_bond_angstrom": 2.157, "share_of_its_oxygens_on_Si": 0.68, "share_of_its_oxygens_on_Hf": 0.26}}, "Si_O_Si_bridges": 40, "oxygens_on_one_Si": 16, "O_O_bonds": 0}, "structure_from_the_learned_potentials": {"cell_angstrom": [10.5, 10.5, 30.0], "elements": "Si O O Si Si O O O O Si O O O Si O Si O Si O O O O Si O Si Si Si Si O O Si O O O Si Si Si Si O O O O Si O O O Si O O O O O O O O Si O O O O O O O O O Si O Si O Si O Si O O O Hf O O Hf O Hf Hf Hf O O Hf Hf O Hf O O O Hf O Hf O O O O O Hf Hf O O Hf O Hf O O O O O O Hf Hf O O Hf O O O O O Hf O Hf O O O Hf O Hf O O O Hf Hf O O Hf O O O O O O O O Yb O O O Yb Yb Mo Yb O O Mo O O O O O O O Mo Mo O O", "tags": "01111010111010101101110001110011001101001000010100111111110111100010000121221121212121122221121111212221221111211112212212112222221221121211212111111111111111111111111111", "positions_angstrom": [[6.169, 8.598, 8.448], [10.246, 10.382, 12.162], [10.047, 3.214, 9.59], [9.147, 10.0, 11.033], [8.002, 5.952, 11.73], [3.147, 6.063, 6.689], [3.189, 5.748, 20.143], [7.966, 6.501, 5.946], [5.122, 8.187, 9.644], [5.975, 8.686, 15.534], [8.701, 6.941, 12.762], [3.481, 0.656, 8.109], [6.93, 8.688, 14.179], [1.668, 5.991, 7.379], [7.665, 6.801, 10.372], [1.436, 3.488, 6.08], [1.652, 9.113, 13.546], [0.949, 10.496, 13.203], [7.749, 8.847, 8.64], [3.593, 5.21, 10.113], [5.205, 1.17, 10.1], [2.976, 7.399, 11.148], [9.06, 3.06, 6.426], [9.16, 4.525, 7.07], [2.323, 1.757, 8.297], [10.378, 4.11, 10.905], [5.492, 4.24, 12.735], [2.328, 6.176, 10.319], [2.502, 4.258, 5.067], [5.231, 5.897, 5.289], [8.615, 7.708, 9.418], [8.989, 4.769, 11.277], [0.892, 1.212, 8.818], [1.892, 6.64, 8.859], [6.463, 9.392, 12.756], [1.71, 2.81, 12.823], [6.396, 6.218, 6.433], [4.239, 8.473, 10.996], [6.425, 4.864, 7.37], [9.197, 1.808, 7.459], [5.704, 2.846, 13.56], [5.918, 7.503, 7.289], [6.14, 3.351, 6.793], [2.119, 2.193, 6.744], [5.834, 2.175, 7.863], [3.045, 2.884, 9.24], [3.899, 4.96, 5.717], [3.58, 9.89, 11.275], [10.445, 3.09, 5.485], [4.702, 3.563, 6.044], [8.652, 5.095, 15.381], [2.916, 3.081, 11.756], [1.064, 5.264, 10.858], [0.306, 3.078, 12.09], [6.749, 5.236, 12.47], [3.732, 3.68, 10.468], [5.189, 3.591, 11.191], [9.067, 0.717, 9.949], [7.493, 2.953, 5.911], [4.368, 5.078, 13.515], [5.438, 8.313, 12.137], [9.632, 8.617, 10.308], [2.003, 1.173, 12.847], [9.209, 6.753, 8.277], [0.376, 6.528, 6.459], [5.028, 0.92, 8.527], [0.348, 0.6, 14.652], [9.854, 1.72, 8.942], [5.696, 10.062, 8.027], [9.309, 6.097, 6.829], [1.32, 4.409, 7.44], [8.249, 4.4, 16.738], [7.376, 10.0, 23.115], [0.606, 5.643, 19.786], [2.122, 2.264, 24.881], [5.626, 3.636, 23.406], [9.154, 8.735, 21.24], [4.122, 3.151, 16.274], [3.878, 6.219, 24.508], [4.942, 8.378, 18.723], [2.126, 3.634, 23.408], [6.169, 6.788, 18.1], [9.125, 8.886, 23.408], [5.289, 1.51, 17.6], [5.628, 5.074, 24.932], [7.337, 7.547, 20.864], [0.241, 7.374, 20.775], [7.374, 7.474, 22.924], [0.378, 6.221, 24.508], [0.373, 7.473, 22.924], [9.126, 7.515, 24.881], [9.394, 3.685, 17.597], [9.127, 10.04, 19.482], [5.628, 10.324, 24.931], [9.248, 4.482, 19.458], [1.406, 9.364, 16.688], [9.02, 3.429, 21.183], [3.675, 3.104, 19.08], [2.123, 7.514, 24.883], [0.629, 0.359, 19.251], [2.125, 8.885, 23.409], [7.378, 6.22, 24.507], [3.87, 7.473, 22.925], [7.847, 5.569, 17.925], [0.376, 0.971, 24.506], [0.376, 9.998, 23.118], [0.632, 1.838, 20.861], [5.612, 3.175, 21.361], [2.096, 8.26, 21.255], [6.937, 3.393, 16.489], [0.372, 2.222, 22.922], [3.58, 0.618, 15.44], [2.607, 8.132, 18.868], [2.496, 8.44, 15.171], [5.826, 10.248, 18.62], [9.126, 10.324, 24.932], [3.869, 2.222, 22.922], [5.59, 3.527, 18.048], [0.378, 4.75, 23.118], [2.126, 10.323, 24.932], [9.235, 0.925, 20.923], [5.623, 2.265, 24.877], [5.906, 6.379, 20.108], [3.981, 7.614, 20.547], [2.129, 5.072, 24.933], [3.876, 0.971, 24.506], [9.123, 2.265, 24.877], [3.876, 4.749, 23.118], [5.624, 7.515, 24.88], [9.126, 3.636, 23.406], [8.859, 6.255, 20.535], [7.377, 0.972, 24.504], [3.875, 9.998, 23.118], [9.419, 8.785, 15.353], [7.531, 0.735, 19.106], [5.625, 8.886, 23.407], [3.888, 2.038, 20.884], [7.371, 2.225, 22.921], [5.384, 0.802, 20.321], [7.309, 2.086, 20.756], [9.127, 5.074, 24.932], [5.58, 8.641, 21.334], [7.377, 4.751, 23.116], [2.092, 6.639, 15.303], [2.22, 4.801, 17.691], [5.729, 0.221, 13.325], [8.08, 0.878, 15.016], [0.074, 8.489, 19.076], [6.034, 1.619, 15.221], [7.486, 8.651, 19.111], [3.246, 0.146, 18.273], [1.901, 3.517, 14.207], [4.389, 1.172, 11.948], [3.145, 4.845, 15.162], [2.146, 4.482, 19.361], [8.389, 6.994, 14.734], [4.443, 8.39, 15.212], [7.192, 3.464, 19.3], [9.446, 0.002, 15.661], [1.646, 1.95, 16.972], [7.72, 9.772, 11.794], [4.997, 5.359, 17.553], [0.602, 3.243, 19.395], [2.315, 0.835, 21.055], [6.172, 9.982, 16.47], [6.698, 7.403, 16.22], [3.29, 1.588, 16.863], [1.687, 9.538, 18.439], [9.419, 0.152, 17.391], [2.19, 3.423, 21.275]]}, "structure_after_r2SCAN": {"cell_angstrom": [10.5, 10.5, 30.0], "elements": "Si O O Si Si O O O O Si O O O Si O Si O Si O O O O Si O Si Si Si Si O O Si O O O Si Si Si Si O O O O Si O O O Si O O O O O O O O Si O O O O O O O O O Si O Si O Si O Si O O O Hf O O Hf O Hf Hf Hf O O Hf Hf O Hf O O O Hf O Hf O O O O O Hf Hf O O Hf O Hf O O O O O O Hf Hf O O Hf O O O O O Hf O Hf O O O Hf O Hf O O O Hf Hf O O Hf O O O O O O O O Yb O O O Yb Yb Mo Yb O O Mo O O O O O O O Mo Mo O O", "tags": "01111010111010101101110001110011001101001000010100111111110111100010000121221121212121122221121111212221221111211112212212112222221221121211212111111111111111111111111111", "positions_angstrom": [[6.169, 8.598, 8.448], [10.332, 10.291, 12.165], [10.091, 3.201, 9.576], [9.216, 9.96, 11.03], [8.095, 5.88, 11.701], [3.147, 6.063, 6.689], [3.423, 5.207, 20.074], [7.966, 6.501, 5.946], [5.147, 8.155, 9.642], [6.141, 8.312, 15.483], [8.929, 6.829, 12.674], [3.481, 0.656, 8.109], [7.064, 8.427, 14.121], [1.668, 5.991, 7.379], [7.706, 6.758, 10.381], [1.436, 3.488, 6.08], [1.781, 8.934, 13.45], [1.076, 10.333, 13.17], [7.749, 8.847, 8.64], [3.602, 5.157, 10.108], [5.187, 1.204, 10.103], [3.017, 7.333, 11.161], [9.06, 3.06, 6.426], [9.16, 4.525, 7.07], [2.323, 1.757, 8.297], [10.433, 4.053, 10.908], [5.651, 4.133, 12.77], [2.344, 6.134, 10.304], [2.502, 4.258, 5.067], [5.231, 5.897, 5.289], [8.62, 7.702, 9.411], [9.0, 4.63, 11.277], [0.892, 1.212, 8.818], [1.892, 6.64, 8.859], [6.562, 9.211, 12.751], [1.806, 2.704, 12.831], [6.396, 6.218, 6.433], [4.296, 8.377, 11.013], [6.425, 4.864, 7.37], [9.197, 1.808, 7.459], [5.933, 2.663, 13.459], [5.918, 7.503, 7.289], [6.14, 3.351, 6.793], [2.119, 2.193, 6.744], [5.834, 2.175, 7.863], [3.046, 2.864, 9.27], [3.899, 4.96, 5.717], [3.698, 9.81, 11.339], [10.445, 3.09, 5.485], [4.702, 3.563, 6.044], [8.848, 4.742, 15.294], [3.042, 2.998, 11.798], [1.079, 5.234, 10.853], [0.419, 3.029, 12.084], [6.884, 5.217, 12.595], [3.808, 3.633, 10.484], [5.28, 3.656, 11.203], [9.106, 0.71, 9.986], [7.493, 2.953, 5.911], [4.54, 4.836, 13.688], [5.516, 8.158, 12.122], [9.678, 8.596, 10.263], [2.085, 1.06, 12.835], [9.209, 6.753, 8.277], [0.376, 6.528, 6.459], [5.028, 0.92, 8.527], [0.494, 0.329, 14.672], [9.854, 1.72, 8.942], [5.696, 10.062, 8.027], [9.309, 6.097, 6.829], [1.32, 4.409, 7.44], [8.474, 4.008, 16.639], [7.608, 9.404, 23.013], [0.842, 5.101, 19.757], [2.354, 1.668, 24.778], [5.858, 3.04, 23.303], [9.37, 8.164, 21.152], [4.378, 2.629, 16.153], [4.11, 5.623, 24.406], [5.155, 7.886, 18.657], [2.358, 3.038, 23.306], [6.352, 6.318, 17.971], [9.357, 8.29, 23.306], [5.517, 1.075, 17.593], [5.86, 4.478, 24.829], [7.558, 6.986, 20.756], [0.467, 6.834, 20.686], [7.606, 6.878, 22.822], [0.61, 5.625, 24.406], [0.605, 6.877, 22.821], [9.358, 6.92, 24.779], [9.641, 3.304, 17.486], [9.348, 9.494, 19.406], [5.86, 9.728, 24.829], [9.456, 3.949, 19.385], [1.599, 8.899, 16.626], [9.253, 2.86, 21.097], [3.908, 2.612, 19.005], [2.355, 6.918, 24.781], [0.846, -0.191, 19.204], [2.357, 8.289, 23.307], [7.61, 5.625, 24.405], [4.102, 6.877, 22.822], [7.993, 5.101, 17.854], [0.608, 0.376, 24.404], [0.608, 9.403, 23.015], [0.841, 1.276, 20.766], [5.844, 2.627, 21.259], [2.322, 7.701, 21.151], [7.163, 2.987, 16.421], [0.604, 1.626, 22.819], [3.621, 0.056, 15.459], [2.854, 7.572, 18.739], [2.684, 8.173, 15.009], [6.04, 9.754, 18.549], [9.358, 9.728, 24.829], [4.101, 1.626, 22.82], [5.832, 3.07, 17.983], [0.61, 4.154, 23.016], [2.358, 9.727, 24.83], [9.461, 0.365, 20.848], [5.855, 1.67, 24.775], [6.108, 5.85, 19.968], [4.214, 7.068, 20.443], [2.361, 4.477, 24.831], [4.108, 0.376, 24.404], [9.355, 1.67, 24.775], [4.108, 4.153, 23.016], [5.856, 6.919, 24.777], [9.358, 3.04, 23.303], [9.081, 5.7, 20.43], [7.609, 0.376, 24.402], [4.107, 9.402, 23.016], [9.556, 8.446, 15.249], [7.741, 0.183, 19.081], [5.857, 8.29, 23.305], [4.115, 1.497, 20.79], [7.603, 1.629, 22.819], [5.586, 0.258, 20.266], [7.54, 1.54, 20.67], [9.359, 4.478, 24.829], [5.818, 8.06, 21.247], [7.609, 4.155, 23.013], [2.252, 6.386, 15.25], [2.433, 4.314, 17.636], [5.814, 0.025, 13.35], [8.223, 0.528, 15.009], [0.308, 7.945, 18.998], [6.228, 1.399, 15.097], [7.71, 8.097, 19.026], [3.462, -0.369, 18.252], [2.032, 3.328, 14.254], [4.473, 1.089, 11.98], [3.302, 4.561, 15.333], [2.364, 3.941, 19.311], [8.52, 6.648, 14.621], [4.613, 8.013, 15.178], [7.452, 2.926, 19.213], [9.599, -0.351, 15.631], [1.89, 1.534, 17.03], [7.794, 9.676, 11.798], [5.173, 4.881, 17.413], [0.809, 2.721, 19.333], [2.542, 0.31, 20.972], [6.372, 9.545, 16.484], [6.863, 6.994, 16.117], [3.514, 1.108, 16.852], [1.921, 8.992, 18.368], [9.607, -0.291, 17.372], [2.424, 2.876, 21.182]]}, "run_times": ["melt and quench of 2 cells with the learned potential PET-MAD, 64 runs (170 atoms): 2,215 to 4,688 s each on 4 vCPUs (AMD EPYC, Intel Xeon).", "r²SCAN relaxation in VASP, 128 runs (170 atoms): 1,305 to 7,396 s each on 16 vCPUs (AMD EPYC, Intel Xeon).", "HSE06 single point in VASP, 4 runs (170 atoms): 1,923 to 3,424 s each on 16 vCPUs (AMD EPYC, Intel Xeon)."]}